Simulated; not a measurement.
{"formula": "Sr2LaSi4", "space_group": "Immm", "property": "electric field gradients and quadrupole couplings", "method": {"name": "r²SCAN", "program": "dft", "known_error": "In our tests on 74 crystals, 83 quadrupole couplings of various elements lay typically 10% from the measured ones, and within 25% four times in five, though small ones can be far off."}, "notes": ["The gradients are for atoms at rest. Vzz is the tensor's principal value of largest size. A coupling is the size of eQVzz/h, for the isotope's tabulated quadrupole moment Q (Stone, IAEA, INDC(NDS)-0833, 2021). A site's number counts its element's sites in the structure's order."], "caution": "Some of these results are doubtful; see the notes after them.", "structure": {"cell": {"a": 3.993, "b": 4.659, "c": 18.635}, "sites": [["Sr", "4i", 0, 0, 0.1828], ["La", "2b", 0, 0.5, 0.5], ["Si", "4i", 0, 0, 0.3646], ["Si", "4j", 0.5, 0, 0.4364]], "relaxed_in": "r²SCAN", "starting_structure": "a calculated one from the Alexandria database"}, "values": {"sites": {"Sr": {"Vzz_1e21_V_per_m2": -0.84, "asymmetry": 0.36, "isotope": "87Sr", "quadrupole_coupling_size_MHz": 6.17, "highest_NQR_line_MHz": 1.02}, "La": {"Vzz_1e21_V_per_m2": -2.86, "asymmetry": 0.66, "Vzz_axis": "along a", "isotope": "139La", "quadrupole_coupling_size_MHz": 14.2, "highest_NQR_line_MHz": 2.91}, "Si1": {"Vzz_1e21_V_per_m2": -3.16, "asymmetry": 0.57}, "Si2": {"Vzz_1e21_V_per_m2": -3.0, "asymmetry": 0.12}}}, "ground_state": {"method": "r²SCAN", "program": "dft", "energy_above_hull_meV_per_atom": 21, "magnetic_order": "none"}, "notes_on_the_results": {"notes": ["At Sr, Si1 and Si2, a coarser mesh of k-points may change the gradient by up to a quarter, or by 0.04 × 10²¹ V/m² where it is small."]}, "run_times": {"this_property": ["r²SCAN single point with electric field gradients, 2 runs (7 atoms): 10 s (1,296 k-points) and 13 s (2,688 k-points) on 16 vCPUs (AMD EPYC)."]}}